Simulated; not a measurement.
{"formula": "Sc3Sb2S", "space_group": "P-3m1", "property": "Bader charges", "method": {"name": "r²SCAN, with Bader's analysis of the density", "program": "our DFT code", "known_error": "In our tests on over 100 crystals, our DFT code's and VASP's mean charges of an element differed by 0.01 e in the median, and by about 0.3 e at most, in perchlorates, where our DFT code's match a calculation with all the electrons."}, "notes": ["A Bader charge is not an oxidation state: in a salt it's usually smaller, and in an alloy it also counts how the atoms share the space.", "Our own script averages the atoms' charges, and gives any maximum of the density on a bond between two like atoms of a non-metal or metalloid to those atoms.", "Electrons between the atoms, as in an electride, count as an atom's unless the density has a maximum there.", "The values leave out spin–orbit coupling."], "values": {"mean_charges_e": {"Sc": 1.59, "Sb": -1.58, "S": -1.61}, "mean_basin_volumes_Å3": {"Sc": 11.8, "Sb": 36.5, "S": 27.6}}, "structure": {"cell": {"a": 3.981, "c": 9.913}, "sites": [["Sc", "1a", 0, 0, 0], ["Sc", "2d", "1/3", "2/3", 0.3564], ["Sb", "2d", "1/3", "2/3", 0.8221], ["S", "1b", 0, 0, 0.5]], "relaxed_in": "r²SCAN", "starting_structure": "a calculated one from the Open Quantum Materials Database"}, "ground_state": {"method": "r²SCAN", "program": "our DFT code", "energy_above_hull_meV_per_atom": 63, "magnetic_order": "none"}, "run_times": {"this_property": ["Our DFT code, r²SCAN single point with Bader charges (6 atoms, 735 k-points): 12 s on 4 vCPUs (AMD EPYC)."]}}